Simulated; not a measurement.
{"formula": "Rb3TaO4", "space_group": "Pnma", "property": "electric field gradients and quadrupole couplings", "method": {"name": "r²SCAN", "program": "dft", "known_error": "In our tests on 74 crystals, 83 quadrupole couplings of various elements lay typically 10% from the measured ones, and within 25% four times in five, though small ones can be far off."}, "notes": ["The gradients are for atoms at rest. Vzz is the tensor's principal value of largest size. A coupling is the size of eQVzz/h, for the isotope's tabulated quadrupole moment Q (Stone, IAEA, INDC(NDS)-0833, 2021). A site's number counts its element's sites in the structure's order.", "Spin–orbit coupling is left out, which can move the gradients at and beside Ta. In our tests it moved some heavy elements' by next to nothing, and Bi's in Bi₂Se₃ by over half.", "The remaining notes are on the crystal's structure and ground state.", "In a wide-gap oxide of Ti, V, Nb, Ta, Mo or W, the gap in r²SCAN is typically 0 to 15% below the measured edge of absorption, by our tests."], "structure": {"cell": {"a": 8.34, "b": 8.956, "c": 9.328}, "sites": [["Rb", "4c", 0.182, 0.25, -0.0045], ["Rb", "8d", 0.0384, 0.5204, 0.7353], ["Ta", "4c", 0.2198, 0.25, 0.4901], ["O", "4c", 0.0113, 0.25, 0.56], ["O", "4c", 0.2149, 0.25, 0.2904], ["O", "8d", 0.1764, 0.5782, 0.0505]], "relaxed_in": "r²SCAN", "starting_structure": "a calculated one from the Alexandria database"}, "values": {"sites": {"Rb1": {"Vzz_1e21_V_per_m2": 3.71, "asymmetry": 0.18, "Vzz_axis": "towards a neighbouring O", "isotope": "87Rb", "quadrupole_coupling_size_MHz": 12.0, "highest_NQR_line_MHz": 6.03}, "Rb2": {"Vzz_1e21_V_per_m2": 5.86, "asymmetry": 0.47, "Vzz_axis": "at 74° to its shortest bond (to O)", "isotope": "87Rb", "quadrupole_coupling_size_MHz": 18.9, "highest_NQR_line_MHz": 9.8}, "Ta": {"Vzz_1e21_V_per_m2": -6.31, "asymmetry": 0.73, "isotope": "181Ta", "quadrupole_coupling_size_MHz": 484, "highest_NQR_line_MHz": 97.8}, "O1": {"Vzz_1e21_V_per_m2": 1.01, "asymmetry": 0.77, "isotope": "17O", "quadrupole_coupling_size_MHz": 0.626, "highest_NQR_line_MHz": 0.172}, "O2": {"Vzz_1e21_V_per_m2": 0.51, "asymmetry": 0.02, "isotope": "17O", "quadrupole_coupling_size_MHz": 0.317, "highest_NQR_line_MHz": 0.095}, "O3": {"Vzz_1e21_V_per_m2": -1.38, "asymmetry": 0.13, "isotope": "17O", "quadrupole_coupling_size_MHz": 0.856, "highest_NQR_line_MHz": 0.256}}}, "ground_state": {"method": "r²SCAN", "program": "dft", "energy_above_hull_meV_per_atom": 0, "magnetic_order": "none"}, "run_times": {"this_property": ["r²SCAN single point with electric field gradients (32 atoms, 54 k-points): 14 s on 16 vCPUs (Intel Xeon)."]}}